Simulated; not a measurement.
{"formula": "LaY3Mo4O14", "space_group": "P-1", "property": "Bader charges", "method": {"name": "r²SCAN+U (U = 2.7 eV on Mo), with Bader's analysis of the density", "program": "our DFT code", "known_error": "In our tests on over 100 crystals, our DFT code's and VASP's mean charges of an element differed by 0.01 e in the median, and by about 0.3 e at most, in perchlorates, where our DFT code's match a calculation with all the electrons."}, "notes": ["Sites are numbered by element in the order of the structure's list, and are given only where an element's atoms differ by 0.05 e or more.", "A Bader charge is not an oxidation state: in a salt it's usually smaller, and in an alloy it also counts how the atoms share the space.", "Our own script averages the atoms' charges, and gives any maximum of the density on a bond between two like atoms of a non-metal or metalloid to those atoms.", "The remaining notes are on the crystal's structure and ground state.", "The gap in r²SCAN+U may be too narrow, but a U on Mo or W can also open a gap in a crystal that is really a metal.", "r²SCAN+U can choose the wrong magnetic order, or give one to a crystal that really has none.", "With a U, an order of the d orbitals can distort a crystal far more than it really does."], "values": {"mean_charges_e": {"La": 2.16, "Y": 2.27, "Mo": 2.37, "O": -1.32}, "charges_of_unlike_sites_e": {"O1": -1.43, "O2": -1.29, "O3": -1.3, "O4": -1.31, "O5": -1.3, "O6": -1.29, "O7": -1.31}, "mean_basin_volumes_Å3": {"La": 17.2, "Y": 12.4, "Mo": 11.0, "O": 12.9}}, "structure": {"cell": {"a": 7.306, "b": 7.318, "c": 7.346, "alpha": 60.28, "beta": 60.43, "gamma": 60.16}, "sites": [["La", "1a", 0, 0, 0], ["Y", "1b", 0, 0, 0.5], ["Y", "1f", 0.5, 0, 0.5], ["Y", "1g", 0, 0.5, 0.5], ["Mo", "1c", 0, 0.5, 0], ["Mo", "1d", 0.5, 0, 0], ["Mo", "1e", 0.5, 0.5, 0], ["Mo", "1h", 0.5, 0.5, 0.5], ["O", "2i", 0.1306, 0.1297, 0.611], ["O", "2i", 0.1591, 0.1706, 0.0891], ["O", "2i", 0.1662, 0.5694, 0.1029], ["O", "2i", 0.1668, 0.5897, 0.6592], ["O", "2i", 0.4082, 0.8414, 0.3282], ["O", "2i", 0.4191, 0.8317, 0.9139], ["O", "2i", 0.4253, 0.3999, 0.3411]], "relaxed_in": "r²SCAN+U (U = 2.7 eV on Mo)", "starting_structure": "a guess, made by putting other elements into another crystal's structure, and relaxing or resizing it with learned potentials"}, "ground_state": {"method": "r²SCAN+U", "program": "our DFT code", "energy_above_hull_meV_per_atom": 2, "magnetic_order": "ferromagnetic"}, "notes_on_the_results": {"notes": ["The remaining notes are on the crystal's structure and ground state.", "The crystal's relaxation began in space group R-3m with 22 atoms in the primitive cell, and didn't keep that symmetry.", "The gap depends on the magnetic order: on the k-points of the final runs in r²SCAN+U, an order with opposed spins at +9.6 meV per Mo has a gap about 0.4 eV wider than the given order's."]}, "run_times": {"this_property": ["Our DFT code, r²SCAN+U single point with Bader charges (22 atoms, 144 k-points, spin-polarised): 57 s on 16 vCPUs (AMD EPYC)."]}}